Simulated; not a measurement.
{"formula": "C8H24As6BiN2RbS12", "space_group": "R-3", "property": "refractive index and optical absorption", "method": {"name": "r²SCAN+rVV10 by independent particles, moved to HSE06's gap, without excitons, local fields, phonons or spin–orbit coupling", "program": "dft", "known_error": "In our tests on 54 crystals with direct gaps over 1.2 eV, it missed the refractive index measured below the gap by 3% on average, while Abbe numbers were about a quarter too high, and absorption near the edge was often only half the measured."}, "notes": ["Local fields, which are strong in a molecule or a molecular ion, would lower the index most along its bonds, and can halve the birefringence. If p, d or f levels of Bi form a band edge, spin–orbit coupling mixes them, which can brighten a weak or forbidden transition, though not one that parity forbids.", "The onsets share the error of HSE06's gap. In our tests on 56 compounds of Tl, Pb or Bi, HSE06 without spin–orbit coupling missed the measured gap by 0.5 eV on average, and was usually too wide.", "Coordinates of k are in the reciprocal axes of the conventional cell.", "The remaining notes are on the crystal's structure and ground state.", "Without spin–orbit coupling, the gap in r²SCAN+rVV10 of a compound of Pb, Bi or Po can be far wider than the real one, as it is in PbTe and Bi₂Te₃.", "With spin–orbit coupling a gap in r²SCAN+rVV10 is usually too narrow, so it needn't be nearer the real one than the gap without."], "caution": "Some of these results are doubtful; see the notes after them.", "structure": {"cell": {"a": 9.759, "c": 27.915}, "sites": [["Rb", "3a", 0, 0, 0], ["Bi", "3b", 0, 0, 0.5], ["C", "6c", 0, 0, 0.2565], ["C", "18f", 0.0317, 0.1574, 0.672], ["As", "18f", 0.0467, 0.2174, 0.1395], ["N", "6c", 0, 0, 0.3101], ["H", "18f", 0.0212, 0.1149, 0.2442], ["H", "18f", 0.021, 0.153, 0.6332], ["H", "18f", 0.0522, 0.8154, 0.3108], ["H", "18f", 0.088, 0.5725, 0.3495], ["S", "18f", 0.0202, 0.2462, 0.4412], ["S", "18f", 0.048, 0.2308, 0.903]], "relaxed_in": "r²SCAN+rVV10", "starting_structure": "a calculated one from the Materials Project"}, "values": {"refractive_index_at_long_wavelengths": 2.32, "electronic_permittivity": 5.38, "refractive_index_at_589_nm": 2.49, "refractive_index_at_589_nm_by_polarisation": {"across c": 2.61, "along c": 2.24}, "birefringence_at_long_wavelengths": 0.281, "birefringence_at_589_nm": 0.362, "abbe_number": 9.3, "onset_of_direct_absorption_at_1_per_μm_eV": 3.04, "onset_above_band_gap_eV": 0.26, "onset_of_direct_absorption_at_10_per_μm_eV": 3.5, "direct_absorption_at_589_nm_per_μm": 0, "efficiency_of_an_ideal_solar_cell_0.5_μm_thick_by_direct_absorption_percent": 3.6}, "ground_state": {"method": "r²SCAN+rVV10", "program": "dft", "energy_above_hull_meV_per_atom": 51, "magnetic_order": "none"}, "notes_on_the_results": {"notes": ["Every transition is moved up by 0.50 eV, which makes the least direct gap 3.04 eV, as in HSE06. The band gap in HSE06 is 2.78 eV, and without phonons nothing is absorbed between the two.", "The transition across r²SCAN+rVV10's least direct gap, at the zone-boundary point k = (0, 0, 1.5), is weak: its Kane energy 2|p|²/m is 0.39 eV, as a mean over polarisations (0.00 across c and 1.2 along c). That is summed over the 2 transitions within about 0.03 eV of the lowest. The first transition at that point whose mean Kane energy is 1 eV or more lies 0.29 eV higher.", "The polarisations' onsets lie close together: their spread, from where one reaches 1 per μm to where all do, is 0.02 eV.", "Up to 10 eV, the mean ε₂, smoothed by 0.1 eV, has peaks of 9.3 at 4.6 eV and 5.1 at 6.7 eV.", "Sunlight (AM1.5G) offers 3.3 mA/cm² above the band gap of 2.78 eV, of which a film 500 nm thick on a mirror, with no reflection at its front, absorbs 1.6 by direct transitions. With only the radiative loss of a perfect absorber with that gap, a film's efficiency would be 3.6%.", "Spin–orbit coupling, which is left out, narrows the least direct gap by 0.32 eV, and may move the onsets by as much. The Abbe number would be lower, with the edge so near to blue light. A solar cell's efficiency could be far from this one."]}, "run_times": {"this_property": ["HSE06 single point with band energies (54 atoms, 16 k-points, bands at 4 k-points): 70 s on 16 vCPUs (AMD EPYC).", "r²SCAN+rVV10 single point with independent-particle optics (54 atoms, 25 k-points, 289 bands, k·p interpolation between the k-points): 42 s on 16 vCPUs (AMD EPYC).", "r²SCAN+rVV10 single point with independent-particle optics (54 atoms, 25 k-points, 1 k-point for the optics, 85 empty bands): 34 s on 16 vCPUs (AMD EPYC).", "Together these used 39 vCPU-minutes."]}}